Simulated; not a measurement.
{"formula": "NaAuSnTe2", "space_group": "P2/c", "property": "Bader charges", "method": {"name": "r²SCAN+rVV10, with Bader's analysis of the density", "program": "our DFT code", "known_error": "In our tests on over 100 crystals, our DFT code's and VASP's mean charges of an element differed by 0.01 e in the median, and by about 0.3 e at most, in perchlorates, where our DFT code's match a calculation with all the electrons."}, "notes": ["A Bader charge is not an oxidation state: in a salt it's usually smaller, and in an alloy it also counts how the atoms share the space.", "Our own script averages the atoms' charges, and gives any maximum of the density on a bond between two like atoms of a non-metal or metalloid to those atoms.", "Electrons between the atoms, as in an electride, count as an atom's unless the density has a maximum there.", "The values leave out spin–orbit coupling."], "values": {"mean_charges_e": {"Na": 0.85, "Au": -0.46, "Sn": 0.8, "Te": -0.59}, "mean_basin_volumes_Å3": {"Na": 10.5, "Au": 27.9, "Sn": 25.0, "Te": 43.8}}, "structure": {"cell": {"a": 7.726, "b": 4.909, "c": 8.781, "beta": 115.02}, "sites": [["Na", "2e", 0, 0.2891, 0.25], ["Au", "2b", 0.5, 0.5, 0], ["Sn", "2f", 0.5, 0.8395, 0.25], ["Te", "4g", 0.2174, 0.2053, 1.0084]], "relaxed_in": "r²SCAN+rVV10", "starting_structure": "a calculated one from the Alexandria database"}, "ground_state": {"method": "r²SCAN+rVV10", "program": "our DFT code", "energy_above_hull_meV_per_atom": 49, "magnetic_order": "none"}, "run_times": {"this_property": ["Our DFT code, r²SCAN+rVV10 single point with Bader charges (10 atoms, 300 k-points): 9 s on 16 vCPUs (AMD EPYC)."]}}